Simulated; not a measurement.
{"formula": "Y3IrO7", "space_group": "P2_1/m", "property": "lattice thermal conductivity", "of": {"temperature_K": 300}, "method": {"name": "harmonic phonons by finite displacements in r²SCAN", "program": "Our DFT code for the forces and phonopy 4.13 for the interpolation, with our own scripts for the force constants and sums", "known_error": "In our tests of r²SCAN, 11 of 136 crystals with a measured structure had an imaginary mode, and in 7 crystals whose lowest mode was at 20i to 73i cm⁻¹, VASP's lay within 9 cm⁻¹ of it."}, "notes": ["Wavevectors q are in the reciprocal axes of the conventional cell.", "The values leave out spin–orbit coupling.", "The remaining notes are on the crystal's structure and ground state.", "The magnetic orders were compared without spin–orbit coupling, which is strong on Ir, and can change which is lowest.", "r²SCAN can choose the wrong magnetic order, or give one to a crystal that really has none."], "caution": "Some of these results are doubtful; see the notes after them.", "values": {"conductivity_W_per_m_K": null}, "structure": {"cell": {"a": 6.305, "b": 7.321, "c": 6.462, "beta": 109.96}, "sites": [["Y", "2a", 0, 0, 0], ["Y", "2e", 0.0705, 0.25, 0.5172], ["Y", "2e", 0.5177, 0.25, 0.0634], ["Ir", "2d", 0.5, 0, 0.5], ["O", "2e", 0.1476, 0.25, 0.8774], ["O", "2e", 0.4067, 0.25, 0.3967], ["O", "2e", 0.8949, 0.25, 0.1601], ["O", "4f", 0.1892, 0.5393, 0.4572], ["O", "4f", 0.4221, 0.535, 0.1746]], "relaxed_in": "r²SCAN", "starting_structure": "a guess, made by putting other elements into another crystal's structure, and relaxing or resizing it with learned potentials"}, "ground_state": {"method": "r²SCAN", "program": "our DFT code", "energy_above_hull_meV_per_atom": 11, "magnetic_order": "antiferromagnetic"}, "notes_on_the_results": {"notes": ["No conductivity was calculated, since the Boltzmann equation needs every phonon to be real.", "There are imaginary modes at 8 of the 8 wavevectors that were calculated. The lowest calculated mode is 89i cm⁻¹ at q = (1/2, 0, 0). It has 55% of its kinetic energy on O and 45% on Y. O moves furthest. So the crystal would distort at 0 K, unless zero-point motion prevents it. Heat can make such a structure stable, which harmonic phonons can't show.", "The remaining notes are on the crystal's structure and ground state.", "The crystal's relaxation began in space group Cmcm with 22 atoms in the primitive cell, and didn't keep that symmetry.", "The crystal lies 11 meV per atom above another structure of this formula, one from Alexandria in space group Cmcm.", "Against the structure on which the magnetic orders were first compared, the lowest one's relaxation strains the crystal by up to 1.5% and shifts atoms by up to 0.13 Å.", "Without a U, the gap in r²SCAN of a compound with moments on an open d shell can be several times too narrow.", "By the formula's charges, its Ir has four 5d electrons, and in an octahedron spin–orbit coupling usually leaves such an ion with no moment (J = 0). So the real crystal may well have no moments on Ir, and no order of them. In our tests K₂OsBr₆ and Ba₂YIrO₆ kept their moments even with the coupling, though both are really non-magnetic (Warzanowski et al., doi:10.1103/PhysRevB.108.125120, 2023; and Hammerath et al., arXiv:1707.06027, 2017)."]}, "run_times": {"this_property": ["Our DFT code, r²SCAN single point, 176 runs (spin-polarised): from 1.8 min (44 atoms, 128 k-points) to 11 min (88 atoms, 64 k-points) on 16 vCPUs, summing to 17 h.", "Our DFT code, PBEsol+U single point, 4 runs (44 atoms, spin-polarised): from 14 s (24 k-points) to 77 s (96 k-points) on 16 vCPUs (AMD EPYC), summing to 2.5 min.", "Our DFT code, PBEsol+U search for the lowest filling of the orbitals (44 atoms, 4 k-points, spin-polarised, light settings): 40 s on 4 vCPUs (AMD EPYC).", "Our DFT code, PBEsol+U relaxation (44 atoms, 36 k-points, spin-polarised, 7 steps): 41 s on 16 vCPUs (AMD EPYC).", "Our DFT code, PBEsol+U single point with band energies, 5 runs (44 atoms, 72 k-points, spin-polarised): from 33 s (bands at 10 k-points) to 95 s (bands at 73 k-points) on 16 vCPUs (AMD EPYC), summing to 5.5 min.", "Our DFT code, PBEsol+U DFPT permittivity and Born charges with their ground state (44 atoms, 72 k-points, 192-point k-mesh for the field's response in a reduced basis, spin-polarised): 22 min on 32 vCPUs (Intel Xeon).", "phonopy, phonon spectrum and thermal properties from given force constants (22 atoms): 17 s on 4 vCPUs (Intel Xeon).", "phonopy, phonon density of states from given force constants (22 atoms): 5 s on 4 vCPUs (Intel Xeon).", "Together these used 280 vCPU-hours."]}}